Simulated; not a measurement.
{"formula": "Sr8Bi5Cl", "space_group": "I-4", "property": "refractive index and optical absorption", "method": {"name": "r²SCAN+rVV10 by independent particles, moved to HSE06's gap, without excitons, local fields, phonons or spin–orbit coupling", "program": "dft", "known_error": "In our test on PbTe, whose gap spin–orbit coupling nearly closes, this method falsely made it a solar cell of 28% efficiency."}, "notes": ["If p, d or f levels of Bi form a band edge, spin–orbit coupling mixes them, which can shrink the spread between polarisations.", "The onsets share the error of HSE06's gap. In our tests on 56 compounds of Tl, Pb or Bi, HSE06 without spin–orbit coupling missed the measured gap by 0.5 eV on average, and was usually too wide.", "The remaining notes are on the crystal's structure and ground state.", "The ground state's two gaps alone don't show whether spin–orbit coupling has inverted the bands.", "Without spin–orbit coupling, the gap in r²SCAN+rVV10 of a compound of Pb, Bi or Po can be far wider than the real one, as it is in PbTe and Bi₂Te₃.", "With spin–orbit coupling a gap in r²SCAN+rVV10 is usually too narrow, unless the bands are inverted, so it needn't be nearer the real one than the gap without."], "caution": "Some of these results are doubtful; see the notes after them.", "values": {"refractive_index_at_long_wavelengths": 3.08, "electronic_permittivity": 9.49, "refractive_index_at_589_nm": 4.08, "refractive_index_at_589_nm_by_polarisation": {"across c": 4.03, "along c": 4.19}, "birefringence_at_long_wavelengths": 0.058, "birefringence_at_589_nm": 0.16, "abbe_number": null, "onset_of_direct_absorption_at_1_per_μm_eV": 1.16, "onset_above_band_gap_eV": 0.27, "onset_of_direct_absorption_at_10_per_μm_eV": 1.9, "direct_absorption_at_589_nm_per_μm": 20, "efficiency_of_an_ideal_solar_cell_0.5_μm_thick_by_direct_absorption_percent": 24.5}, "structure": {"cell": {"a": 9.995, "c": 10.17}, "sites": [["Sr", "8g", 0.0674, 0.1803, 0.2976], ["Sr", "8g", 0.0776, 0.3161, 0.9292], ["Bi", "2a", 0, 0, 0], ["Bi", "8g", 0.1299, 0.2498, 0.6152], ["Cl", "2c", 0, 0.5, 0.25]], "relaxed_in": "r²SCAN+rVV10", "starting_structure": "a calculated one from the Alexandria database"}, "ground_state": {"method": "r²SCAN+rVV10", "program": "dft", "energy_above_hull_meV_per_atom": 43, "magnetic_order": "none"}, "notes_on_the_results": {"notes": ["Spin–orbit coupling takes much of HSE06's gap, so this spectrum, which lacks it, may be far from the real one.", "Every transition is moved up by 0.07 eV, which makes the least direct gap 0.90 eV, as in HSE06. That is also its band gap.", "The transition across r²SCAN+rVV10's least direct gap, at Γ, is allowed: its Kane energy 2|p|²/m is 2.62 eV, as a mean over polarisations (3.9 across c and 0.00 along c). That is summed over the 2 transitions within about 0.03 eV of the lowest.", "Some polarisation reaches 1 per μm at 1.01 eV, and at 1.26 eV all of them do, a spread of 0.25 eV. By axis, it is first reached at 1.01 eV across c and 1.26 eV along c.", "Up to 8 eV, the mean ε₂, smoothed by 0.1 eV, has a peak of 13 at 2.5 eV.", "Light of 589 nm lies above the direct gap, so the index there is the real part of a complex one, which we haven't tested and which can change fast with the wavelength. The mean index doesn't rise from 656 nm to 486, where it is 3.95 and 3.59, so it has no Abbe number.", "Sunlight (AM1.5G) offers 52.1 mA/cm² above the band gap of 0.90 eV, of which a film 500 nm thick on a mirror, with no reflection at its front, absorbs 44.1. With only the radiative loss of a perfect absorber with that gap, a film's efficiency would be 24.5%.", "Spin–orbit coupling, which is left out, narrows the least direct gap by 0.47 eV, and may move the onsets by as much. A solar cell's efficiency could be far from this one.", "Spin–orbit coupling may invert these bands, which would make this spectrum's edge false."]}, "run_times": {"this_property": ["HSE06 single point with band energies (14 atoms, 3×3×3 k-mesh, bands at 2 k-points): 27 s on 16 vCPUs (AMD EPYC).", "r²SCAN+rVV10 single point with independent-particle optics (14 atoms, 4×4×4 k-mesh, 207 bands, k·p interpolation between the k-points): 3.5 min on 4 vCPUs (Intel Xeon).", "r²SCAN+rVV10 single point with independent-particle optics (14 atoms, 4×4×4 k-mesh, 1 k-point for the optics, 64 empty bands): 1.8 min on 4 vCPUs (Intel Xeon).", "Together these used 29 vCPU-minutes."]}}